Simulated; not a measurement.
{"formula": "Rb2PdIBr3", "space_group": "Amm2", "property": "electric field gradients and quadrupole couplings", "method": {"name": "r²SCAN+rVV10", "program": "dft", "known_error": "In our tests on 74 crystals, 83 quadrupole couplings of various elements lay typically 10% from the measured ones, and within 25% four times in five, though small ones can be far off."}, "notes": ["The gradients are for atoms at rest. Vzz is the tensor's principal value of largest size. A coupling is the size of eQVzz/h, for the isotope's tabulated quadrupole moment Q (Stone, IAEA, INDC(NDS)-0833, 2021). A site's number counts its element's sites in the structure's order.", "Spin–orbit coupling is left out, which can move the gradients at and beside I. In our tests it moved some heavy elements' by next to nothing, and Bi's in Bi₂Se₃ by over half.", "The remaining notes are on the crystal's structure and ground state.", "In our tests on compounds of Rh, Ir, Pd, Pt or Au with oxygen or a halogen, the gap in r²SCAN+rVV10 was typically 30 to 50% narrower than HSE06's, which may itself be too wide."], "structure": {"cell": {"a": 4.529, "b": 11.216, "c": 10.354}, "sites": [["Rb", "4d", 0, 0.2351, 0], ["Pd", "2b", 0.5, 0, 0.2525], ["I", "2b", 0.5, 0, 0.5043], ["Br", "2b", 0.5, 0, 0.0114], ["Br", "4e", 0.5, 0.2193, 0.2517]], "relaxed_in": "r²SCAN+rVV10", "starting_structure": "a calculated one from the Open Quantum Materials Database"}, "values": {"sites": {"Rb": {"Vzz_1e21_V_per_m2": 1.44, "asymmetry": 0.79, "isotope": "87Rb", "quadrupole_coupling_size_MHz": 4.65, "highest_NQR_line_MHz": 2.55}, "Pd": {"Vzz_1e21_V_per_m2": null}, "I": {"Vzz_1e21_V_per_m2": 60.7, "asymmetry": 0.09, "isotope": "127I", "quadrupole_coupling_size_MHz": 1010, "highest_NQR_line_MHz": 303}, "Br1": {"Vzz_1e21_V_per_m2": 32.9, "asymmetry": 0.17, "Vzz_axis": "along c (towards a neighbouring Pd)", "isotope": "79Br", "quadrupole_coupling_size_MHz": 245, "highest_NQR_line_MHz": 123}, "Br2": {"Vzz_1e21_V_per_m2": 36.2, "asymmetry": 0.18, "Vzz_axis": "along b (towards a neighbouring Pd)", "isotope": "79Br", "quadrupole_coupling_size_MHz": 270, "highest_NQR_line_MHz": 136}}}, "ground_state": {"method": "r²SCAN+rVV10", "program": "dft", "energy_above_hull_meV_per_atom": 22, "magnetic_order": "none"}, "notes_on_the_results": {"notes": ["In 10²¹ V/m², Vzz comes out as −17.5 (asymmetry 0.05) at Pd. That isn't given as a value, since it's what is left of large parts that cancel, on which our codes have disagreed.", "By Löwdin's projections, Br1's p orbital along the axis of Vzz holds 1.66 electrons, and the two across it 1.95 each on average; Br2's p orbital along the axis of Vzz holds 1.62 electrons, and the two across it 1.95 each on average. These counts move charge from anions to cations, so they compare only between sites with like neighbours, and to about 0.03 electron. In our tests such counts followed large changes of a gradient, but not always those of about 10%."]}, "run_times": {"this_property": ["r²SCAN+rVV10 single point with electric field gradients (7 atoms, 168 k-points): 22 s on 4 vCPUs (Intel Xeon).", "r²SCAN+rVV10 single point (7 atoms, 168 k-points): 26 s on 4 vCPUs (Intel Xeon).", "Together these used 3.2 vCPU-minutes."]}}